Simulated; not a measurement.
{"formula": "Ba2As", "space_group": "I4/mmm", "property": "surface energy and work function", "of": {"face": "(1 0 1)", "termination": "half a plane of Ba, with As at 0.64 Å beneath it as cut"}, "method": {"name": "r²SCAN+rVV10 on a slab", "program": "dft", "known_error": "In our r²SCAN tests on four faces of Fe and Ni, work functions were 0.25 to 1.0 eV too low, and Fe's mean surface energy matched measurement; other magnets' are untested."}, "notes": ["The slab was started in the crystal's magnetic order, and no other was tried at the face.", "The surface stress is rough: in our test on one face of a metal, it went from 0.8 to 1.9 N/m with the mesh and the thickness.", "The cut leaves half of one plane on each side, and a face that ends in a whole plane can have very different values.", "The cut breaks 17.3 Ba–As (3.44 to 3.63 Å) bonds per nm², for the two new faces together.", "The slab is bare and stoichiometric. A learned potential (PET-OMat) chose its cut and starting positions, from which r²SCAN+rVV10 relaxed it, with its middle held. A reconstruction may have been missed, and no other thickness was tried."], "caution": "Some of these results are doubtful; see the notes after them.", "values": {"surface_energy_J_per_m2": 0.51, "work_function_eV": 2.12, "tensile_surface_stress_averaged_over_directions_N_per_m": -0.1, "outer_atoms_move_out_from_slab_middle_A": {"Ba": 0.83}}, "structure": {"cell": {"a": 4.972, "c": 17.961}, "sites": [["Ba", "4c", 0, 0.5, 0], ["Ba", "4e", 0, 0, 0.1839], ["As", "4e", 0, 0, 0.3673]], "relaxed_in": "r²SCAN+rVV10", "starting_structure": "a calculated one from the Materials Project", "slab": {"atoms": 36, "thickness_A": 14.4, "surface_cell": {"a": 9.64, "b": 9.94, "gamma": 75.1}}}, "ground_state": {"method": "r²SCAN+rVV10", "program": "dft", "energy_above_hull_meV_per_atom": 65, "magnetic_order": "ferromagnetic", "kind_of_order_is_decided_in_this_method": false}, "notes_on_the_results": {"notes": ["Those differ slightly, which adds to the error of any difference between the runs, and can by itself fail a check.", "Relaxing moves Ba atoms by up to 2.8 Å, so the values are of a face that has rearranged, and may no longer end as it was cut.", "Another cut of this face gives 0.48 J/m².", "The remaining notes are on the crystal's structure and ground state.", "The magnetic order is undecided, since the lowest states are too close to rank with confidence. DFT often gives a metal weak moments that the real one lacks, so this one's may not be real."]}, "run_times": {"this_property": ["The learned potential PET-OMat, first guess at the structure, which DFT may not use (6 atoms): 14 s on 4 vCPUs (AMD EPYC).", "The learned potential PET-OMat, screening and relaxations of candidate slabs, 3 runs (at most 96 atoms): from 26 s (1 face) to 3.8 min (12 faces) on 16 vCPUs, summing to 6.2 min.", "r²SCAN+rVV10 relaxation in a fixed cell, 5 runs (spin-polarised, cell with vacuum): from 47 s (12 atoms, 64 k-points, 4 steps) to 6.0 min (36 atoms, 16 k-points, 6 steps) on 16 vCPUs (AMD EPYC), summing to 18 min.", "r²SCAN+rVV10 single point, 7 runs (spin-polarised): from 31 s (6 atoms, 968 k-points) to 5.7 min (36 atoms, 36 k-points, cell with vacuum) on 16 vCPUs (AMD EPYC), summing to 17 min.", "r²SCAN+rVV10 single point (12 atoms, 121 k-points, spin-polarised, cell with vacuum): 1.9 min on 16 vCPUs (AMD EPYC).", "Together these used 12 vCPU-hours.", "These runs were for 5 cuts of its faces together."]}}